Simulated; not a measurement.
{"property": "capture of carriers at a defect's level", "host": "wurtzite AlN", "formula": "AlN", "space_group": "P6_3mc", "defect": "C on a site of N next to Y on a site of Al", "symbol": "C_N–Y_Al", "level": "(+2/+1)", "series": ["Capture at the levels of C_N–Y_Al in wurtzite AlN", "Capture at the (+2/+1) level of C_N in wurtzite AlN, alone and with a neighbouring defect", "Capture at the (+2/+1) level of Y_Al in wurtzite AlN, alone and with a neighbouring defect"], "method": "Every value is calculated by DFT, and not measured, in our plane-wave PAW DFT code. Each is under its method's name: the screened hybrid HSE06; DD-r²SCAN, which is r²SCAN with a share of 1/ε∞ = 0.236 of unscreened exact exchange; the middle-range hybrid HISS; or plain r²SCAN, whose gap is too narrow. The cell has 160 sites, on r²SCAN's lattice, with one mean-value k-point and smooth cutoffs centred on 480 eV (HSE06 and HISS) and 510 eV (DD-r²SCAN and r²SCAN). Each charge's start came from a search of many sites, shapes and spins in r²SCAN and HSE06, on an earlier build. HSE06 relaxed those starts. To find two states that a downhill path joins, one charge's structure is then given the other charge and relaxed. Each method relaxed both states at those spins, and followed each along the line through the minima, with closed shells kept unpolarised. Lower electronic states were searched for at both minima's structures, and not at the other points. The points take a looser SCF tolerance than the default, which moved a test's energy by under 0.2 meV. Where the carrier leaves its orbital on the defect, the difference of the two curves is extended as a straight line. Levels have Kumagai and Oba's correction (Phys. Rev. B 89, 195205), and count from that method's own band edges. The ions beyond the cell are added, as a second vibration that a point charge displaces, to the relaxation energies, Huang–Rhys factors, light, barriers and cross-sections. Cross-sections follow Alkauskas, Yan and Van de Walle (Phys. Rev. B 90, 075202), on each method's anharmonic curves. All take HSE06's electron–phonon coupling with the bands within 26 meV of the edge, uncorrected for the cell's charge, and a point charge's Sommerfeld factor at HSE06's harmonic mean mass. That analysis is by our own code. There is no spin–orbit coupling, dispersion term, vibrational entropy or narrowing of the gap by vibrations.", "lab_check": {"result": "This kind missed most of the marks that were set before it was compared with measurements. Only its levels passed. The figures are HSE06's, mostly for Si, Ge and GaN, and no gate oxide or silicon nitride was checked.", "levels": "Passed in HSE06 and DD-r²SCAN, and missed in the other two. 55 of 57 were found, and missed by 0.13 eV on average (10% of the gap), and by up to 0.67. DD-r²SCAN's missed by 0.13, HISS's by 0.18 and r²SCAN's by 0.28. Differences within a host missed by 0.14 eV, which is 90% of their mean size, though those over 0.2 eV had the right sign in 93% of pairs. The only three in oxides (Ga₂O₃ and ZnO) were all about 0.4 eV too shallow (34 to 71% of their depth). HSE06's gaps of GaN and AlN are 8% too narrow, and the other hybrids' 5 to 16% too wide. Oxides' gaps may be further off.", "relaxation_energies": "Missed. 20 were too large by 0.17 eV on average (53% of the measured mean), as an offset and not a factor, and the other hybrids' were larger still. In GaN about 0.07 eV of that comes from how the measured ones are defined. Changes within a host were good to 28%, and those over 0.1 eV had the right sign in 96% of pairs. Ten phonon energies were 37% too low, largely as they leave out the ions beyond the cell.", "light": "Missed. All 16 energies were too low, by 0.45 eV on average (17%; DD-r²SCAN's missed by 12% and HISS's by 11%) and by up to 1.3 in ZnO, though changes over 0.2 eV within a host all had the right sign. Ten widths in GaN were within 11% on average, but their order was unreliable.", "cross_sections": "Missed badly. 30 of 44 got a value. The 16 that release under three times their relaxation energy were off by a median factor of 10, and by up to 10⁵. The other 14 were off by a median factor of about 6,000, and by up to 10¹⁰ or more, nearly all too low, as were all 7 at attractive centres.", "barriers": "Missed. The cross-sections' own had a value for only 11, which missed by 0.02 eV on average, or as much as their size. Of the 16 classical barriers on the curves, 8 were under 0.1 eV, and the rest were 0.12 to 2.3 eV. So a high barrier or a small cross-section here doesn't show that the real capture is slow."}, "known_error": "A random sample, of 69 levels of 25 defects, was repeated in HSE06 in a cell about twice as large, at one k-point. In gaps over 2 eV the levels moved by 0.3% of the gap on average, the relaxation energies by 1.5% of their mean and the barriers by 5% of theirs. In narrower gaps those were 1.3%, 7% and 27%, the last mostly in a few cases. Cross-sections typically moved under twofold, but at worst by over 10⁵ (in Ge). By the later, fuller set of those repeats, about one in nine distances between the minima, and one in seven Huang–Rhys factors, moved by 10% or more. Searching 26 crossings in all coordinates changed their barriers by about 20% of their mean, and lowered 5 by over 0.1 eV. In a small cell, VASP's HSE06 repeated 172 sums of the two relaxation energies to 0.3% of their mean in the wider gaps, and to 0.5% in the narrower. In one more it ended in another electronic state, and was 55% higher. A barrier that rests on an extended curve is rough. Searching 61 defects again, with three times the random moves, found a lower state at 7 of their 183 stable charges (4%).", "definitions": "Q is the mass-weighted distance along the straight line from the higher charge's minimum (x = 0) to the lower's (x = 1). A charge's relaxation energy is its energy at the other's structure above its own minimum. Its phonon energy is from the cell's curvature along Q about that minimum, and its Huang–Rhys factor counts the phonons in its relaxation. A barrier on the curves is the least classical energy at which the two states meet, with the carrier at its band's edge. Tunnelling or a crossing off the line can make a real activation energy far lower, and a repulsive centre's field adds to it. Marcus's is (released − λ)²/4λ, for the mean relaxation energy λ, where the two are within twofold. A capture is inverted if it releases more than the final charge's relaxation energy. Light's energies are vertical ones, between the level and that band's edge. They're given where they lie in the gap and both charges keep the carrier on the defect, and don't show that it glows. A width is at half height, for a Gaussian. It takes one vibration along the line for all those in the cell, and so is narrower than they would give wherever soft and stiff ones both take part. A cross-section is for direct capture by many phonons alone, into one final structure, and is the coefficient over √(3kT/m), with the density-of-states mass. It leaves out capture through excited or hydrogen-like states, other vibrations, Auger capture and light, so a real one can be far larger. The carrier is taken to be in its band, though many oxides trap holes by themselves. A host's atom between the sites, with an empty site beside it, has sometimes just swung aside by about 1 Å, with its bonds whole. A small v is a vacancy.", "notes_with_values_in_HSE06_unless_they_name_another_method": ["Some of these results are doubtful; see the notes after them."], "band_gap_eV": {"HSE06": 5.59, "DD-r²SCAN": 6.65, "HISS": 6.62, "r²SCAN": 4.91}, "level_above_valence_band_eV": {"HSE06": 0.58, "DD-r²SCAN": 1.02, "HISS": 1.04, "r²SCAN": -0.21}, "distance_between_the_minima_u½Å": {"HSE06": 4.24, "DD-r²SCAN": 4.22, "HISS": 4.35, "r²SCAN": 4.21}, "longest_move_of_an_atom_Å": {"HSE06": 0.73, "DD-r²SCAN": 0.72, "HISS": 0.75, "r²SCAN": 0.71}, "part_of_each_relaxation_energy_from_ions_beyond_the_cell_eV": 0.2, "states": [{"charge": 2, "net_spin_μB": 1, "structure_in_HSE06": "One C lies 0.94 Å from a 4-fold site of N, with 1 N at 1.51 Å, 3 Al at 1.91 to 2.24 Å and 1 Y at 2.47 Å. One Y lies 0.34 Å from a 4-fold site of Al, with 4 N at 2.16 to 2.82 Å and 1 C at 2.47 Å. Those two atoms are 2.47 Å apart. Of the host's other atoms, these have drawn apart: N–Al from 1.89 to 2.90 Å.", "relaxation_is_a_rough_one_from_an_extended_curve_in": "HSE06, DD-r²SCAN and r²SCAN", "relaxation_energy_eV": {"HSE06": 1.35, "DD-r²SCAN": 1.38, "HISS": 1.7, "r²SCAN": 1.08}, "phonon_energy_meV": {"HSE06": 73, "DD-r²SCAN": 71, "HISS": 76, "r²SCAN": 65}, "Huang_Rhys_factor": {"HSE06": 18.0, "DD-r²SCAN": 18.0, "HISS": 22.0, "r²SCAN": 15.0}}, {"charge": 1, "net_spin_μB": 0, "structure_in_HSE06": "One C lies 0.56 Å from a 4-fold site of N, with 3 Al at 1.95 to 2.04 Å and 1 Y at 2.22 Å. One Y lies on a 4-fold site of Al, with 4 N at 2.14 to 2.82 Å and 1 C at 2.22 Å. Those two atoms are 2.22 Å apart.", "relaxation_energy_eV": {"HSE06": 1.21, "DD-r²SCAN": 1.37, "HISS": 1.32, "r²SCAN": 1.42}, "phonon_energy_meV": {"HSE06": 51, "DD-r²SCAN": 52, "HISS": 54, "r²SCAN": 52}, "Huang_Rhys_factor": {"HSE06": 21.0, "DD-r²SCAN": 24.0, "HISS": 22.0, "r²SCAN": 25.0}}], "electron_capture": {"reaction": "C_N–Y_Al(+2) + e⁻ → C_N–Y_Al(+1)", "centre": "attractive", "energy_released_eV": {"HSE06": 5.01, "DD-r²SCAN": 5.63, "HISS": 5.58, "r²SCAN": 5.11}, "barrier_on_the_curves_eV": {"HSE06": "over 2.5", "DD-r²SCAN": "over 2.5", "HISS": "over 2.5", "r²SCAN": "over 2.5"}, "Marcus's_barrier_eV": {"HSE06": "over 2.5", "DD-r²SCAN": "over 2.5", "HISS": "over 2.5", "r²SCAN": "over 2.5"}, "emitted_light_eV": {"HSE06": 3.8, "DD-r²SCAN": 4.26, "HISS": 4.25, "r²SCAN": 3.69}, "its_width_at_0_K_eV": {"HSE06": 0.49, "DD-r²SCAN": 0.5, "HISS": 0.5, "r²SCAN": 0.49}, "doubts_on_the_cross_section": "In HSE06 the capture releases over three times its relaxation energy, where one vibration gives far too little, and other routes usually take over. An attractive centre often captures much faster through its hydrogen-like states.", "direct_multiphonon_cross_section_at_300_K_cm²": {"HSE06": "under 1e-24", "DD-r²SCAN": "under 1e-24", "HISS": "under 1e-24", "r²SCAN": "under 1e-24"}, "in_HSE06": {"coupling_eV_per_u½Å": 0.014, "coupling_taken_at": "C_N–Y_Al(+2)", "Sommerfeld_factor_at_300_K": 22.0}}, "hole_capture": {"reaction": "C_N–Y_Al(+1) + h⁺ → C_N–Y_Al(+2)", "centre": "repulsive", "energy_released_eV": {"HSE06": 0.58, "DD-r²SCAN": 1.02, "HISS": 1.04, "r²SCAN": -0.21}, "barrier_rests_on_an_extended_curve_in": "DD-r²SCAN", "Marcus's_barrier_eV": {"HSE06": 0.1, "DD-r²SCAN": 0.02, "HISS": 0.04, "r²SCAN": 0.42}, "absorbed_light_that_frees_the_carrier_eV": {"HSE06": 1.79, "DD-r²SCAN": 2.38, "HISS": 2.37, "r²SCAN": 1.21}, "direct_multiphonon_cross_section_at_300_K_cm²": {"HSE06": 4.7e-22, "DD-r²SCAN": 2.7e-17, "HISS": 3.5e-20, "r²SCAN": "under 1e-24"}, "its_range_among_the_hybrids_in_decades": 4.8, "in_HSE06": {"coupling_eV_per_u½Å": 0.073, "coupling_taken_at": "C_N–Y_Al(+2)", "Sommerfeld_factor_at_300_K": 0.0011, "coefficient_at_300_K_cm³_per_s": 4.4e-15, "cross_section_cm²": {"150 K": "under 1e-24", "450 K": 6.4e-20}, "its_activation_energy_near_300_K_eV": 0.37}}, "agreement_between_methods": {"the_level_lies": {"in the gap's lower half": "HSE06, DD-r²SCAN and HISS", "outside the gap": "r²SCAN"}, "the_lower_barrier_on_the_curves_is": {"the hole's": "HSE06, DD-r²SCAN, HISS and r²SCAN"}, "the_electron's_capture_is": {"inverted": "HSE06, DD-r²SCAN, HISS and r²SCAN"}, "the_hole's_capture_is": {"not inverted": "HSE06, DD-r²SCAN, HISS and r²SCAN"}, "range_of_λ_among_the_hybrids_as_percent_of_its_mean": 17}, "atoms_in_HSE06": {"orbital_that_takes_the_carrier": "By Löwdin's projections at x = 0.43 and one k-point, which can make like atoms differ, it has 49% on C1 (mostly p), 9% on N6 (mostly p) and 6% on N7 (mostly p), and 5% on the half of the atoms that is furthest from the defect.", "bonds_and_near_distances_that_change_most_Å_from_+2_to_+1": ["N1–C1 1.513 → 2.636", "N1–Al4 2.896 → 1.926", "C1–Y1 2.473 → 2.223", "Al3–C1 2.238 → 2.041", "Al2–C1 2.081 → 1.971", "Al5–N5 1.829 → 1.903"], "columns": "atom | place at x = 0, in Å from the defect's middle | move to x = 1, in Å | moments at x = 0 and 1, in μB | Bader charges likewise", "nearest_atoms": ["C1 | -1.10 -0.49 -0.28 | 0.42 -0.03 0.00 | 0.43 0.00 | -1.35 -1.84", "Y1 | 1.10 0.49 0.28 | 0.09 0.05 0.00 | 0.03 0.00 | 2.00 1.97", "N1 | -2.61 -0.50 -0.27 | -0.69 0.22 0.11 | 0.12 0.00 | -1.90 -2.36", "Al1 | -1.91 0.97 0.65 | -0.01 -0.22 -0.10 | 0.04 0.00 | 2.43 2.46", "Al2 | -0.31 -2.27 0.44 | 0.09 0.02 0.09 | 0.04 0.00 | 2.44 2.46", "N2 | 1.33 2.59 -0.19 | 0.02 0.04 -0.01 | 0.00 0.00 | -2.33 -2.32", "N3 | 3.04 -0.36 -0.21 | 0.04 0.00 0.00 | 0.00 0.00 | -2.35 -2.32", "N4 | 1.32 0.63 2.47 | 0.01 0.00 0.01 | 0.00 0.00 | -2.35 -2.35", "Al3 | -0.29 -0.31 -2.36 | 0.01 0.01 0.09 | 0.08 0.00 | 2.45 2.46", "N5 | -1.79 -3.15 -0.17 | 0.00 0.17 0.01 | 0.00 0.00 | -2.48 -2.40", "N6 | -1.77 0.70 -2.74 | -0.03 -0.04 0.04 | 0.04 0.00 | -2.46 -2.47", "N7 | -0.22 -2.04 2.32 | 0.02 -0.04 0.07 | 0.04 0.00 | -2.46 -2.48", "Al4 | -5.08 0.79 0.55 | 0.20 -0.14 -0.09 | 0.00 0.00 | 2.43 2.48", "Al5 | -1.77 -4.87 0.47 | 0.00 0.08 -0.01 | 0.00 0.00 | 2.49 2.48"]}, "curves_in_HSE06": {"columns": "x | Q in u½Å | the cell's energy in eV above its own minimum, of C_N–Y_Al(+2) | of C_N–Y_Al(+1). Brackets mark a point that the curve leaves out, as one charge's electrons are changing their state there or before it, and a dash one that wasn't obtained.", "points": ["-0.34 | -1.45 | 2.676 | 4.984", "-0.28 | -1.17 | 1.458 | 3.517", "-0.20 | -0.85 | 0.622 | 2.386", "-0.16 | -0.67 | 0.348 | 1.949", "0.00 | 0.00 | 0.000 | 1.011", "0.14 | 0.61 | 0.138 | 0.669", "0.29 | 1.21 | 0.401 | 0.516", "0.43 | 1.82 | 0.671 | 0.422", "0.57 | 2.42 | 0.890 | 0.326", "0.71 | 3.03 | 1.023 | 0.205", "0.86 | 3.64 | 1.071 | 0.073", "1.00 | 4.24 | (1.130) | 0.000", "1.22 | 5.17 | (1.565) | 0.381", "1.26 | 5.36 | – | 0.616", "1.37 | 5.79 | – | 1.449", "1.45 | 6.17 | – | 2.670"]}, "host_crystal": {"primitive_cell_Å": ["3.1071 0.0000 0.0000", "-1.5536 2.6908 0.0000", "0.0000 0.0000 4.9789"], "supercell_matrix": [[-4, 0, 0], [1, -2, 2], [2, 5, 0]], "nearest_image_Å": 12.4, "means_over_directions_in_r²SCAN": {"optical_permittivity": 4.24, "static_permittivity": 8.23, "mean_longitudinal_optical_phonon_meV": 113}, "masses_of_one_band_and_valley_in_HSE06": {"electron": {"density_of_states": 0.3, "harmonic_mean": 0.3}, "hole": {"density_of_states": 1.6, "harmonic_mean": 0.64}}}, "notes_on_the_results": {"notes_with_values_in_HSE06_unless_they_name_another_method": ["This C_N–Y_Al(+2) lies 0.05 eV above the lowest that was found at that charge. The level between the two charges' lowest states is at 0.63 eV from the valence band's edge.", "C_N–Y_Al(+2) is never the lowest charge (a negative U), by at least 0.09 eV: +3 and 0 are equal at 0.63 eV from the valence band's edge.", "C_N–Y_Al(+1) is never the lowest charge (a negative U), by at least 0.09 eV: +3 and 0 are equal at 0.63 eV from the valence band's edge.", "In the search for starts C_N–Y_Al(+1) had another spin within 0.1 eV, so its spin is undecided.", "At its own structure C_N–Y_Al(+1) has a lower electronic state than the one whose values are given: by 0.10 eV in DD-r²SCAN (net spin 0 μB), 0.05 eV in HISS (net spin 0 μB) and 0.04 eV in r²SCAN (net spin 0 μB).", "When the lowest C_N–Y_Al(+2) was given an electron, it relaxed to a state 0.94 eV above the lowest C_N–Y_Al(+1).", "In HSE06, DD-r²SCAN, HISS and r²SCAN an atom moves by over 0.6 Å, so one straight vibration describes the change only roughly.", "In r²SCAN the level lies outside the gap, so one of the two charges would give up its carrier to a band."]}, "run_times": ["HSE06 relaxation and search for lower electronic states in our DFT code, 4 runs (160 atoms): 19 to 42 s each on one H100.", "HSE06 in our DFT code: both charges' relaxations, the points of both curves, and the searches for lower electronic states (160 atoms): 186 s on one H100.", "HSE06 relaxation of the perfect supercell, and band edges in the primitive cell, in our DFT code (160 atoms): 16 s on one H200.", "HSE06 electron–phonon couplings with the band edges in our DFT code (160 atoms): 92 s on one H100.", "DD-r²SCAN in our DFT code: both charges' relaxations, the points of both curves, and the searches for lower electronic states (160 atoms): 429 s on one H100.", "DD-r²SCAN relaxation of the perfect supercell, and band edges in the primitive cell, in our DFT code (160 atoms): 17 s on one H200.", "HISS in our DFT code: both charges' relaxations, the points of both curves, and the searches for lower electronic states (160 atoms): 427 s on one H100.", "HISS relaxation of the perfect supercell, and band edges in the primitive cell, in our DFT code (160 atoms): 34 s on one H200.", "r²SCAN in our DFT code: both charges' relaxations, the points of both curves, and the searches for lower electronic states (160 atoms): 1,214 s on 32 vCPUs (Intel Xeon 6975P-C).", "r²SCAN relaxation of the perfect supercell, and band edges in the primitive cell, in our DFT code (160 atoms): 12 s on one H200."]}